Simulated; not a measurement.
{"formula": "Ge3SiO8", "space_group": "P3_221", "property": "electronic permittivity and Born charges", "method": {"name": "HSE06 perturbation theory, with the ions held, on the structure from r²SCAN", "program": "dft", "known_error": "In our tests of HSE06 on 19 crystals without moments, the electronic permittivity was typically 2% from the measured one, and at worst 35% too low."}, "notes": ["The indices and the reflectance, at normal incidence, hold well below the gap and above the vibrations, and the polarisability is by Clausius and Mossotti's relation. A single permittivity is a mean over directions, and the single index and the reflectance follow from the mean electronic permittivity. The principal indices are listed lowest first, and the birefringence is their spread.", "Tensors have x along a and y in the plane of a and b, and a Born tensor is that of the atom at its site's listed position, with a row for each direction of the field. An element's sites are numbered in the structure's order.", "The structure's stability wasn't tested in HSE06.", "The remaining notes are on the crystal's structure and ground state.", "The gap in r²SCAN is typically 20 to 30% too narrow, by our tests."], "structure": {"cell": {"a": 9.944, "c": 5.6}, "sites": [["Ge", "3a", 0.2703, 0, "2/3"], ["Ge", "6c", 0.2274, 0.73, 0.0142], ["Si", "3a", 0.7774, 0, "2/3"], ["O", "6c", 0.0523, 0.7101, 0.109], ["O", "6c", 0.0579, 0.1987, 0.0944], ["O", "6c", 0.1476, 0.4494, 0.4339], ["O", "6c", 0.1943, 0.5485, 0.9233]], "relaxed_in": "r²SCAN", "starting_structure": "an ordered model of a disordered alloy, made by putting other elements into a structure from the Materials Project or the Crystallography Open Database and relaxing it with the learned potential PET-OMat"}, "values": {"electronic_permittivity": 2.69, "refractive_index": 1.64, "principal_refractive_indices": [1.633, 1.633, 1.654], "birefringence": 0.021, "reflectance_below_the_gap": 0.059, "electronic_polarisability_Å3_per_formula_unit": 13.7, "electronic_permittivity_tensor": [[2.67, 0, 0], [0, 2.67, 0], [0, 0, 2.74]], "born_charges_e": [{"site": "Ge1", "mean": 3.48, "tensor": [[3.1, 0, 0], [0, 3.81, 0.4], [0, -0.37, 3.53]]}, {"site": "Ge2", "mean": 3.4, "tensor": [[3.41, -0.29, 0.47], [-0.18, 3.23, -0.33], [-0.32, 0.29, 3.57]]}, {"site": "Si", "mean": 3.47, "tensor": [[3.06, 0, 0], [0, 3.77, 0.67], [0, -0.53, 3.58]]}, {"site": "O1", "mean": -1.74, "tensor": [[-2.27, 0.18, 0.84], [0, -1.12, -0.06], [0.72, -0.25, -1.82]]}, {"site": "O2", "mean": -1.76, "tensor": [[-2.42, 0.06, 0.7], [0.1, -1.12, -0.1], [0.81, -0.16, -1.76]]}, {"site": "O3", "mean": -1.69, "tensor": [[-1.44, -0.52, -0.47], [-0.59, -1.85, -0.65], [-0.52, -0.56, -1.78]]}, {"site": "O4", "mean": -1.68, "tensor": [[-1.4, 0.47, 0.41], [0.53, -1.89, -0.59], [0.53, -0.54, -1.76]]}]}, "ground_state": {"method": "r²SCAN", "program": "dft", "energy_above_hull_meV_per_atom": 51, "magnetic_order": "none"}, "run_times": {"this_property": ["HSE06 single point (36 atoms, 9 k-points): 21 s on 16 vCPUs (AMD EPYC).", "HSE06 DFPT permittivity and Born charges with their ground state (36 atoms, 9 k-points): 4.7 min on 32 vCPUs (AMD EPYC).", "Together these used 2.6 vCPU-hours."]}}